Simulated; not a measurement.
{"property": "capture of carriers at a defect's level", "host": "wurtzite AlN", "formula": "AlN", "space_group": "P6_3mc", "defect": "Hf on a site of Al next to Y on a site of Al", "symbol": "Hf_Al–Y_Al", "level": "(+1/0)", "method": "Every value is calculated by DFT, and not measured, in our plane-wave PAW DFT code. Each is under its method's name: the screened hybrid HSE06; DD-r²SCAN, which is r²SCAN with a share of 1/ε∞ = 0.236 of unscreened exact exchange; the middle-range hybrid HISS; or plain r²SCAN, whose gap is too narrow. The cell has 160 sites, on r²SCAN's lattice, with one mean-value k-point and smooth cutoffs centred on 480 eV (HSE06 and HISS) and 510 eV (DD-r²SCAN and r²SCAN). Each charge's start came from a search of many sites, shapes and spins in r²SCAN and HSE06, on an earlier build. HSE06 relaxed those starts. To find two states that a downhill path joins, one charge's structure is then given the other charge and relaxed. Each method relaxed both states at those spins, and followed each along the line through the minima, with closed shells kept unpolarised. Lower electronic states were searched for at both minima's structures, and not at the other points. The points take a looser SCF tolerance than the default, which moved a test's energy by under 0.2 meV. Where the carrier leaves its orbital on the defect, the difference of the two curves is extended as a straight line. Levels have Kumagai and Oba's correction (Phys. Rev. B 89, 195205), and count from that method's own band edges. The ions beyond the cell are added, as a second vibration that a point charge displaces, to the relaxation energies, Huang–Rhys factors, light, barriers and cross-sections. Cross-sections follow Alkauskas, Yan and Van de Walle (Phys. Rev. B 90, 075202), on each method's anharmonic curves. All take HSE06's electron–phonon coupling with the bands within 26 meV of the edge, uncorrected for the cell's charge, and a point charge's Sommerfeld factor at HSE06's harmonic mean mass. That analysis is by our own code. There is no spin–orbit coupling, dispersion term, vibrational entropy or narrowing of the gap by vibrations.", "lab_check": {"result": "This kind missed most of the marks that were set before it was compared with measurements. Only its levels passed. The figures are HSE06's, mostly for Si, Ge and GaN, and no gate oxide or silicon nitride was checked.", "levels": "Passed in HSE06 and DD-r²SCAN, and missed in the other two. 55 of 57 were found, and missed by 0.13 eV on average (10% of the gap), and by up to 0.67. DD-r²SCAN's missed by 0.13, HISS's by 0.18 and r²SCAN's by 0.28. Differences within a host missed by 0.14 eV, which is 90% of their mean size, though those over 0.2 eV had the right sign in 93% of pairs. The only three in oxides (Ga₂O₃ and ZnO) were all about 0.4 eV too shallow (34 to 71% of their depth). HSE06's gaps of GaN and AlN are 8% too narrow, and the other hybrids' 5 to 16% too wide. Oxides' gaps may be further off.", "relaxation_energies": "Missed. 20 were too large by 0.17 eV on average (53% of the measured mean), as an offset and not a factor, and the other hybrids' were larger still. In GaN about 0.07 eV of that comes from how the measured ones are defined. Changes within a host were good to 28%, and those over 0.1 eV had the right sign in 96% of pairs. Ten phonon energies were 37% too low, largely as they leave out the ions beyond the cell.", "light": "Missed. All 16 energies were too low, by 0.45 eV on average (17%; DD-r²SCAN's missed by 12% and HISS's by 11%) and by up to 1.3 in ZnO, though changes over 0.2 eV within a host all had the right sign. Ten widths in GaN were within 11% on average, but their order was unreliable.", "cross_sections": "Missed badly. 30 of 44 got a value. The 16 that release under three times their relaxation energy were off by a median factor of 10, and by up to 10⁵. The other 14 were off by a median factor of about 6,000, and by up to 10¹⁰ or more, nearly all too low, as were all 7 at attractive centres.", "barriers": "Missed. The cross-sections' own had a value for only 11, which missed by 0.02 eV on average, or as much as their size. Of the 16 classical barriers on the curves, 8 were under 0.1 eV, and the rest were 0.12 to 2.3 eV. So a high barrier or a small cross-section here doesn't show that the real capture is slow."}, "known_error": "A random sample, of 69 levels of 25 defects, was repeated in HSE06 in a cell about twice as large, at one k-point. In gaps over 2 eV the levels moved by 0.3% of the gap on average, the relaxation energies by 1.5% of their mean and the barriers by 5% of theirs. In narrower gaps those were 1.3%, 7% and 27%, the last mostly in a few cases. Cross-sections typically moved under twofold, but at worst by over 10⁵ (in Ge). By the later, fuller set of those repeats, about one in nine distances between the minima, and one in seven Huang–Rhys factors, moved by 10% or more. Searching 26 crossings in all coordinates changed their barriers by about 20% of their mean, and lowered 5 by over 0.1 eV. In a small cell, VASP's HSE06 repeated 172 sums of the two relaxation energies to 0.3% of their mean in the wider gaps, and to 0.5% in the narrower. In one more it ended in another electronic state, and was 55% higher. A barrier that rests on an extended curve is rough. Searching 61 defects again, with three times the random moves, found a lower state at 7 of their 183 stable charges (4%).", "definitions": "Q is the mass-weighted distance along the straight line from the higher charge's minimum (x = 0) to the lower's (x = 1). A charge's relaxation energy is its energy at the other's structure above its own minimum. Its phonon energy is from the cell's curvature along Q about that minimum, and its Huang–Rhys factor counts the phonons in its relaxation. A barrier on the curves is the least classical energy at which the two states meet, with the carrier at its band's edge. Tunnelling or a crossing off the line can make a real activation energy far lower, and a repulsive centre's field adds to it. Marcus's is (released − λ)²/4λ, for the mean relaxation energy λ, where the two are within twofold. A capture is inverted if it releases more than the final charge's relaxation energy. Light's energies are vertical ones, between the level and that band's edge. They're given where they lie in the gap and both charges keep the carrier on the defect, and don't show that it glows. A width is at half height, for a Gaussian. It takes one vibration along the line for all those in the cell, and so is narrower than they would give wherever soft and stiff ones both take part. A cross-section is for direct capture by many phonons alone, into one final structure, and is the coefficient over √(3kT/m), with the density-of-states mass. It leaves out capture through excited or hydrogen-like states, other vibrations, Auger capture and light, so a real one can be far larger. The carrier is taken to be in its band, though many oxides trap holes by themselves. A host's atom between the sites, with an empty site beside it, has sometimes just swung aside by about 1 Å, with its bonds whole. A small v is a vacancy.", "notes_with_values_in_HSE06_unless_they_name_another_method": ["Some of these results are doubtful; see the notes after them."], "band_gap_eV": {"HSE06": 5.59, "DD-r²SCAN": 6.65, "HISS": 6.62, "r²SCAN": 4.91}, "level_above_valence_band_eV": {"HSE06": 4.44, "DD-r²SCAN": 4.92, "HISS": 4.93, "r²SCAN": 3.86}, "distance_between_the_minima_u½Å": {"HSE06": 2.24, "DD-r²SCAN": 2.3, "HISS": 2.29, "r²SCAN": 2.24}, "longest_move_of_an_atom_Å": {"HSE06": 0.13, "DD-r²SCAN": 0.13, "HISS": 0.13, "r²SCAN": 0.13}, "part_of_each_relaxation_energy_from_ions_beyond_the_cell_eV": 0.2, "states": [{"charge": 1, "net_spin_μB": 0, "structure_in_HSE06": "One Hf lies on a 4-fold site of Al, with 4 N at 1.98 to 2.05 Å. One Y lies on a 4-fold site of Al, with 5 N at 2.13 to 2.94 Å. Those two atoms are 3.28 Å apart.", "relaxation_energy_eV": {"HSE06": 0.91, "DD-r²SCAN": 0.97, "HISS": 0.99, "r²SCAN": 0.89}, "phonon_energy_meV": {"HSE06": 35, "DD-r²SCAN": 35, "HISS": 36, "r²SCAN": 34}, "Huang_Rhys_factor": {"HSE06": 22.0, "DD-r²SCAN": 24.0, "HISS": 24.0, "r²SCAN": 22.0}}, {"charge": 0, "net_spin_μB": 1, "structure_in_HSE06": "One Hf lies on a 4-fold site of Al, with 4 N at 2.02 to 2.10 Å. One Y lies on a 4-fold site of Al, with 5 N at 2.16 to 2.99 Å. Those two atoms are 3.10 Å apart.", "relaxation_energy_eV": {"HSE06": 0.86, "DD-r²SCAN": 0.95, "HISS": 0.96, "r²SCAN": 0.86}, "phonon_energy_meV": {"HSE06": 35, "DD-r²SCAN": 36, "HISS": 37, "r²SCAN": 35}, "Huang_Rhys_factor": {"HSE06": 21.0, "DD-r²SCAN": 22.0, "HISS": 23.0, "r²SCAN": 21.0}}], "electron_capture": {"reaction": "Hf_Al–Y_Al(+1) + e⁻ → Hf_Al–Y_Al(0)", "centre": "attractive", "energy_released_eV": {"HSE06": 1.15, "DD-r²SCAN": 1.73, "HISS": 1.68, "r²SCAN": 1.04}, "barrier_rests_on_an_extended_curve_in": "HSE06, DD-r²SCAN, HISS and r²SCAN", "barrier_on_the_curves_eV": {"HSE06": 0.03, "r²SCAN": 0.01}, "Marcus's_barrier_eV": {"HSE06": 0.02, "DD-r²SCAN": 0.16, "HISS": 0.13, "r²SCAN": 0.01}, "emitted_light_eV": {"HSE06": 0.29, "DD-r²SCAN": 0.78, "HISS": 0.72, "r²SCAN": 0.19}, "its_width_at_0_K_eV": {"DD-r²SCAN": 0.49, "HISS": 0.5}, "absorbed_light_that_frees_the_carrier_eV": {"HSE06": 2.06, "DD-r²SCAN": 2.7, "HISS": 2.67, "r²SCAN": 1.94}, "direct_multiphonon_cross_section_at_300_K_cm²": {"HSE06": 1.6e-14, "DD-r²SCAN": 5.8e-16, "HISS": 9.9e-16, "r²SCAN": 2.4e-14}, "its_range_among_the_hybrids_in_decades": 1.4, "in_HSE06": {"coupling_eV_per_u½Å": 0.021, "coupling_taken_at": "Hf_Al–Y_Al(0)", "Sommerfeld_factor_at_300_K": 11.0, "coefficient_at_300_K_cm³_per_s": 3.4e-07, "cross_section_cm²": {"150 K": 2.8e-14, "450 K": 1.2e-14}, "its_activation_energy_near_300_K_eV": -0.02}}, "hole_capture": {"reaction": "Hf_Al–Y_Al(0) + h⁺ → Hf_Al–Y_Al(+1)", "centre": "neutral", "energy_released_eV": {"HSE06": 4.44, "DD-r²SCAN": 4.92, "HISS": 4.93, "r²SCAN": 3.86}, "barrier_on_the_curves_eV": {"HSE06": "over 2.5", "DD-r²SCAN": "over 2.5", "HISS": "over 2.5", "r²SCAN": "over 2.5"}, "Marcus's_barrier_eV": {"HSE06": "over 2.5", "DD-r²SCAN": "over 2.5", "HISS": "over 2.5", "r²SCAN": "over 2.5"}, "emitted_light_eV": {"HSE06": 3.53, "DD-r²SCAN": 3.95, "HISS": 3.95, "r²SCAN": 2.97}, "its_width_at_0_K_eV": {"HSE06": 0.51, "DD-r²SCAN": 0.52, "HISS": 0.52, "r²SCAN": 0.5}, "absorbed_light_that_frees_the_carrier_eV": {"HSE06": 5.3, "DD-r²SCAN": 5.86, "HISS": 5.89, "r²SCAN": 4.72}, "doubts_on_the_cross_section": "In HSE06 the capture releases over three times its relaxation energy, where one vibration gives far too little, and other routes usually take over.", "direct_multiphonon_cross_section_at_300_K_cm²": {"HSE06": "under 1e-24", "DD-r²SCAN": "under 1e-24", "HISS": "under 1e-24", "r²SCAN": "under 1e-24"}, "in_HSE06": {"coupling_eV_per_u½Å": 0.017, "coupling_taken_at": "Hf_Al–Y_Al(+1)", "Sommerfeld_factor_at_300_K": 1.0}}, "agreement_between_methods": {"the_level_lies": {"in the gap's upper half": "HSE06, DD-r²SCAN, HISS and r²SCAN"}, "the_lower_barrier_on_the_curves_is": {"the electron's": "HSE06, DD-r²SCAN, HISS and r²SCAN"}, "the_electron's_capture_is": {"inverted": "HSE06, DD-r²SCAN, HISS and r²SCAN"}, "the_hole's_capture_is": {"inverted": "HSE06, DD-r²SCAN, HISS and r²SCAN"}, "range_of_λ_among_the_hybrids_as_percent_of_its_mean": 9}, "atoms_in_HSE06": {"orbital_that_takes_the_carrier": "By Löwdin's projections at x = 0.5 and one k-point, which can make like atoms differ, it has 31% on Hf1 (mostly d), 25% on Y1 (mostly d), 8% on Al2 (mostly p) and 6% on N2 (mostly p), and 3% on the half of the atoms that is furthest from the defect.", "bonds_and_near_distances_that_change_most_Å_from_+1_to_0": ["Hf1–Y1 3.28 → 3.09", "N2–Hf1 2.007 → 2.099", "N9–Hf1 2.978 → 3.051", "N5–Y1 2.130 → 2.198", "N8–Y1 2.936 → 2.988", "Al1–N1 1.881 → 1.838", "N10–Al2 1.847 → 1.889"], "columns": "atom | place at x = 0, in Å from the defect's middle | move to x = 1, in Å | moments at x = 0 and 1, in μB | Bader charges likewise", "nearest_atoms": ["Hf1 | -0.82 -1.42 0.00 | 0.11 0.05 0.04 | 0.00 0.32 | 2.36 2.05", "Y1 | 0.82 1.42 0.00 | -0.02 -0.10 0.03 | 0.00 0.22 | 1.99 1.87", "N1 | -1.00 0.44 -0.65 | -0.07 0.02 -0.06 | 0.00 0.04 | -2.12 -2.17", "N2 | -2.50 -2.35 -0.58 | 0.02 0.03 0.01 | 0.00 0.03 | -2.26 -2.33", "N3 | 0.91 -2.31 -0.59 | 0.01 -0.07 -0.04 | 0.00 0.03 | -2.29 -2.33", "N4 | -0.79 -1.35 2.05 | -0.01 -0.03 0.06 | 0.00 0.02 | -2.29 -2.32", "N5 | 0.77 3.46 -0.63 | -0.01 -0.03 0.01 | 0.00 0.01 | -2.34 -2.37", "N6 | 2.55 0.30 -0.62 | 0.04 0.02 -0.03 | 0.00 0.03 | -2.35 -2.38", "N7 | 0.77 1.34 2.19 | 0.01 0.02 0.05 | 0.00 0.02 | -2.36 -2.38", "N8 | 0.79 1.36 -2.94 | -0.01 -0.01 -0.03 | 0.00 0.00 | -2.47 -2.48", "N9 | -0.78 -1.38 -2.98 | 0.00 0.00 -0.03 | 0.00 0.00 | -2.48 -2.48", "Al1 | -0.83 0.46 -2.52 | -0.02 0.00 -0.01 | 0.00 0.01 | 2.48 2.48", "Al2 | 2.44 -1.41 0.06 | -0.08 0.04 0.01 | 0.00 0.08 | 2.48 2.46", "N10 | 3.94 -2.31 -0.53 | -0.03 0.02 0.01 | 0.00 0.00 | -2.48 -2.48"]}, "curves_in_HSE06": {"columns": "x | Q in u½Å | the cell's energy in eV above its own minimum, of Hf_Al–Y_Al(+1) | of Hf_Al–Y_Al(0). Brackets mark a point that the curve leaves out, as one charge's electrons are changing their state there or before it, and a dash one that wasn't obtained.", "points": ["-1.88 | -4.22 | 2.604 | –", "-1.39 | -3.11 | 1.403 | –", "-0.91 | -2.05 | 0.603 | –", "-0.44 | -0.99 | 0.141 | (1.201)", "0.00 | 0.00 | 0.000 | 0.662", "0.25 | 0.56 | 0.045 | 0.389", "0.50 | 1.12 | 0.178 | 0.178", "0.75 | 1.68 | 0.399 | 0.046", "1.00 | 2.24 | 0.707 | 0.000", "1.44 | 3.23 | 1.462 | 0.148", "1.88 | 4.21 | 2.489 | 0.608", "2.33 | 5.22 | 3.803 | 1.405", "2.80 | 6.26 | 5.469 | 2.604"]}, "host_crystal": {"primitive_cell_Å": ["3.1071 0.0000 0.0000", "-1.5536 2.6908 0.0000", "0.0000 0.0000 4.9789"], "supercell_matrix": [[-4, 0, 0], [1, -2, 2], [2, 5, 0]], "nearest_image_Å": 12.4, "means_over_directions_in_r²SCAN": {"optical_permittivity": 4.24, "static_permittivity": 8.23, "mean_longitudinal_optical_phonon_meV": 113}, "masses_of_one_band_and_valley_in_HSE06": {"electron": {"density_of_states": 0.3, "harmonic_mean": 0.3}, "hole": {"density_of_states": 1.6, "harmonic_mean": 0.64}}}, "notes_on_the_results": {"notes_with_values_in_HSE06_unless_they_name_another_method": ["This Hf_Al–Y_Al(+1) lies 0.09 eV above the lowest that was found at that charge, and so is metastable. The level between the two charges' lowest states is at 4.53 eV from the valence band's edge."]}, "run_times": ["HSE06 relaxation and search for lower electronic states in our DFT code, 4 runs (160 atoms): 17 to 25 s each on one H100.", "HSE06 in our DFT code: both charges' relaxations, the points of both curves, and the searches for lower electronic states (160 atoms): 131 s on one H100.", "HSE06 relaxation of the perfect supercell, and band edges in the primitive cell, in our DFT code (160 atoms): 16 s on one H200.", "HSE06 electron–phonon couplings with the band edges in our DFT code (160 atoms): 93 s on one H100.", "DD-r²SCAN in our DFT code: both charges' relaxations, the points of both curves, and the searches for lower electronic states (160 atoms): 149 s on one H100.", "DD-r²SCAN relaxation of the perfect supercell, and band edges in the primitive cell, in our DFT code (160 atoms): 17 s on one H200.", "HISS in our DFT code: both charges' relaxations, the points of both curves, and the searches for lower electronic states (160 atoms): 178 s on one H100.", "HISS relaxation of the perfect supercell, and band edges in the primitive cell, in our DFT code (160 atoms): 34 s on one H200.", "r²SCAN in our DFT code: both charges' relaxations, the points of both curves, and the searches for lower electronic states (160 atoms): 660 s on 32 vCPUs (Intel Xeon 6975P-C).", "r²SCAN relaxation of the perfect supercell, and band edges in the primitive cell, in our DFT code (160 atoms): 12 s on one H200."]}